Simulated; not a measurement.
{"series": "Crystals of Pd with 1 ligand bound by 2 N, 1 ligand bound by 2 O", "what_changes": "the ligands, or the crystal's form", "about": "These values are gathered from the members' own records, and the series may have further members that aren't given here. A pair of members is compared in the methods that have both. The methods disagree on it if two put it in opposite orders, each by more than any stated margin, and it's otherwise too close to tell if one is within that margin. Signs are counted likewise. A percentage is null where the mean size is within the margin. Agreement between methods doesn't show that they're right.", "quantities": [{"quantity": "the static energy of sublimation, in kJ/mol", "methods_and_checks": ["Plane-wave PAW DFT in VASP 6.6.1, at 520 eV, without spin–orbit coupling. rev-vdW-DF2 relaxed the crystal, with its cell and in its starting symmetry unless a mode at Γ proved clearly unstable, and the free molecule. r²SCAN-D4, r²SCAN+rVV10 and, in all but the dearest crystals, PBE0-D4 are single points on those structures. The compound is taken to stay this crystal and to evaporate whole: melting, other crystal forms, the loss of a ligand and decomposition weren't calculated, so a value doesn't show that it can be sublimed. In a check against measurements, rev-vdW-DF2 met our marks for enthalpies and temperatures, but missed our mark for changes between like compounds. They're mostly halides, carbonyls, cyclopentadienyls and β-diketonates, with no amide or alkoxide. Some vibrations, single points and gases' shapes were redone after its first scores. On 69 measured crystals the enthalpy's mean error was 13% in rev-vdW-DF2, 13% in r²SCAN-D4, 19% in r²SCAN+rVV10 and 11% in PBE0-D4, with biases of +8%, +3%, +17% and +3%. Part of that is the measurements', as two of one compound differ by 13% on average, in the 39 that have several. In rev-vdW-DF2 the change between 92 like pairs was off by 14 kJ/mol (81% of its mean size), with the right sign in 40 of the 53 changes of 10 kJ/mol or more. On 29, the kelvins at which a measured pressure is reached were off by 8%, 12%, 8% and 12%, in that order of methods, and the pressures by a mean 1.0, 1.6, 1.0 and 1.7 powers of ten. For the 16 metal-organics, hypothetical packings included, log10 of the calculated pressure over the measured one averaged +1.2, +1.9, +0.1 and +2.4, and 9 M(acac)3's entropies of sublimation were 12 to 20% too high, which r²SCAN+rVV10's high enthalpies offset. Hypothetical packings were off by 24% in 25 enthalpies and 15% in 6 temperatures, in rev-vdW-DF2. The worst temperature, ZrBr4's, was off by -44%."], "members": [{"member": "Pd(C11H11N2)(acac) (C11H11N2 is Cc1cc(C)c(-c2ccccn2)[n-]1; acac is CC(=O)C=C(C)[O-]) in P2_1/c, COD 7104236", "rev-vdW-DF2": 146.6, "r²SCAN-D4": 143.1, "r²SCAN+rVV10": 156.2, "PBE0-D4": 140.8}, {"member": "Pd(C11H11N2)(hfac) (C11H11N2 is Cc1cc(C)c(-c2ccccn2)[n-]1; hfac is FC(F)(F)C(=O)C=C([O-])C(F)(F)F) in P2_1/c, COD 7104238", "rev-vdW-DF2": 143.6, "r²SCAN-D4": 142.3, "r²SCAN+rVV10": 163.3, "PBE0-D4": 136.4}, {"member": "Pd(C11H5F6N2)(acac) (C11H5F6N2 is FC(F)(F)c1cc(C(F)(F)F)c(-c2ccccn2)[n-]1; acac is CC(=O)C=C(C)[O-]) in P-1, COD 7104237", "rev-vdW-DF2": 150.3, "r²SCAN-D4": 148.0, "r²SCAN+rVV10": 166.8, "PBE0-D4": 143.7}, {"member": "Pd(C11H5F6N2)(hfac) (C11H5F6N2 is FC(F)(F)c1cc(C(F)(F)F)c(-c2ccccn2)[n-]1; hfac is FC(F)(F)C(=O)C=C([O-])C(F)(F)F) in P-1, COD 7104239", "rev-vdW-DF2": 139.6, "r²SCAN-D4": 142.5, "r²SCAN+rVV10": 165.8, "PBE0-D4": 132.4}], "agreement": {"margin": 2.0, "all methods": {"on_each_member's_sign": {"agree": 4, "disagree": 0}, "on_each_pair's_order": {"agree": 2, "disagree": 3, "too_close_to_tell": 1}}, "r²SCAN-D4 against rev-vdW-DF2": {"on_each_member's_sign": {"agree": 4, "disagree": 0}, "on_each_pair's_order": {"agree": 3, "disagree": 0, "too_close_to_tell": 3}, "mean_difference": -1.05, "mean_absolute_difference_as_percent_of_the_mean_size": 1.7, "mean_absolute_difference_in_changes_between_members_as_percent_of_their_mean_size": 57.5}, "r²SCAN+rVV10 against rev-vdW-DF2": {"on_each_member's_sign": {"agree": 4, "disagree": 0}, "on_each_pair's_order": {"agree": 2, "disagree": 3, "too_close_to_tell": 1}, "mean_difference": 18.0, "mean_absolute_difference_as_percent_of_the_mean_size": 12.4, "mean_absolute_difference_in_changes_between_members_as_percent_of_their_mean_size": 151.0}, "PBE0-D4 against rev-vdW-DF2": {"on_each_member's_sign": {"agree": 4, "disagree": 0}, "on_each_pair's_order": {"agree": 6, "disagree": 0}, "mean_difference": -6.7, "mean_absolute_difference_as_percent_of_the_mean_size": 4.6, "mean_absolute_difference_in_changes_between_members_as_percent_of_their_mean_size": 13.7}}}]}